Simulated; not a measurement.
{"formula": "Na3POS3", "space_group": "Cmc2_1", "property": "orbital make-up of the electronic states", "method": {"name": "r²SCAN, with Löwdin's projections of the states", "program": "our DFT code", "known_error": "In our tests on 61 crystals, our DFT code and VASP agreed within 0.05 eV on a centre and 1 point on a share nine times in ten, but another choice of orbitals often changes a share by 10 to 60% of itself, and typically moves a centre by 0.1 eV, or by 0.3 for an early metal's d and 0.7 for a metal's p."}, "notes": ["Our DFT code projects the states on free atoms' orbitals, made orthogonal by Löwdin's method, and our own script averages over energy, so counts and shares are approximate.", "A shell's centre is the mean energy of the middle 80% of its filled states, over all its element's atoms, and its marks are the means around their 10% and 90% points. Its count includes its share of the bonds, so a formally empty shell has one too.", "What a shell has below the lowest energy that is counted, as in the 2s bands of N, O and F, is left out, so its count can be short.", "Energies are from the valence-band top, and states are counted down to −12 eV. A shell may have gaps between its marks, so its centre is a mean and needn't be a level. Weight in a distant band can pull a mark far out, and the centre too.", "The shares of the highest filled and the lowest empty state are means over any states that are degenerate with them. Those within 0.3 eV can differ, since a flatter band nearby can outweigh that state.", "The remaining notes are on the crystal's structure and ground state.", "The gap in r²SCAN is typically 20 to 30% too narrow, by our tests."], "caution": "Some of these results are doubtful; see the notes after them.", "values": {"filled_shells": {"P 3p": {"electrons_per_atom": 1.7, "centre_eV": -5.12, "lower_mark_eV": -9.8, "upper_mark_eV": -3.6}, "O 2p": {"electrons_per_atom": 5.1, "centre_eV": -3.49, "lower_mark_eV": -5.9, "upper_mark_eV": -1.3}, "S 3p": {"electrons_per_atom": 4.8, "centre_eV": -1.53, "lower_mark_eV": -4.6, "upper_mark_eV": -0.2}}, "shares_within_0.3_eV_of_the_valence_band_top_percent": {"S 3p": 95, "O 2p": 3, "the rest": 2}, "shares_within_0.3_eV_of_the_conduction_band_bottom_percent": {"S 3p": 33, "P 3p": 11, "O 2p": 1, "the rest": 55}, "shares_of_the_highest_filled_state_percent": {"S 3p": 98, "the rest": 1}, "shares_of_the_lowest_empty_state_percent": {"S 3p": 28, "P 3p": 10, "O 2p": 1, "the rest": 61}}, "structure": {"cell": {"a": 9.51, "b": 11.568, "c": 5.89}, "sites": [["Na", "4a", 0, 0.1293, 0], ["Na", "8b", 0.202, 0.3825, 0.0459], ["P", "4a", 0, 0.2942, 0.4355], ["O", "4a", 0, 0.3033, 0.1765], ["S", "4a", 0, 0.1199, 0.5208], ["S", "8b", 0.1792, 0.3674, 0.5626]], "relaxed_in": "r²SCAN", "starting_structure": "a measured one from the Crystallography Open Database"}, "ground_state": {"method": "r²SCAN", "program": "our DFT code", "energy_above_hull_meV_per_atom": 0, "magnetic_order": "none"}, "notes_on_the_results": {"notes": ["The rest of the states lies in shells that aren't named, such as most elements' outer s, or in no orbital, as between the atoms. At the conduction-band bottom it is so large that the named shells are a poor description. Most metals' empty p shells aren't projected on, so their neighbours' counts and shares take in part of that weight."]}, "run_times": {"this_property": ["Our DFT code, r²SCAN single point with density of states (16 atoms, 80 k-points, 640-point k-mesh for the density of states): 38 s on 16 vCPUs (AMD EPYC)."]}}